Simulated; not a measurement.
{"formula": "C18H12N6O4Zn", "space_group": "C2", "property": "piezoelectric response", "method": {"name": "r²SCAN+rVV10, from the Berry phases and stresses of strained cells, the Born charges and the vibrations at Γ, at 0 K, with the response to a field in r²SCAN", "program": "dft", "known_error": "In our tests of r²SCAN on three crystals like wurtzite, d₃₃ was 2 to 20% from the measured one, and a soft crystal's coefficients, or those whose electrons' and atoms' parts largely cancel, can be much further off."}, "notes": ["The H nuclei's zero-point motion is left out, and can change the response greatly where a hydrogen bond is short or a group of atoms turns easily.", "The coefficients are the independent ones of one domain, in Voigt's notation, with x along a and y in the plane of a and b. e is for a held strain, and d for a free crystal. Both change sign in the inverted crystal.", "The remaining notes are on the crystal's structure and ground state.", "The gap in r²SCAN+rVV10 is typically 20 to 30% too narrow, by our tests."], "caution": "Some of these results are doubtful; see the notes after them.", "values": {"largest_longitudinal_e_C_per_m2": null, "largest_longitudinal_d_pC_per_N": null, "largest_shear_d_pC_per_N": null, "size_of_hydrostatic_d_pC_per_N": null, "largest_longitudinal_g_mV_m_per_N": null, "largest_thickness_coupling_k2_percent": null, "largest_shear_thickness_coupling_k2_percent": null, "largest_clamped_film_e31f_C_per_m2": null, "largest_harvesting_figure_GPa": null, "e_C_per_m2": null, "d_pC_per_N": null}, "structure": {"cell": {"a": 13.06, "b": 7.882, "c": 8.172, "beta": 94.35}, "sites": [["Zn", "2a", 0, -0.001, 0], ["C", "4c", 0.0907, 0.2446, 0.2424], ["C", "4c", 0.0887, 0.8967, 0.7168], ["C", "4c", 0.1166, 0.5906, 0.6458], ["C", "4c", 0.1183, 0.7614, 0.6012], ["C", "4c", 0.1314, 0.4655, 0.5309], ["C", "4c", 0.1404, 0.8066, 0.4428], ["C", "4c", 0.1469, 0.5144, 0.3709], ["C", "4c", 0.1545, 0.6835, 0.326], ["C", "4c", 0.1964, 0.3883, 0.1051], ["O", "4c", 0.0603, 0.8422, 0.8549], ["O", "4c", 0.0907, 0.0477, 0.6753], ["N", "4c", 0.1036, 0.1636, 0.1051], ["N", "4c", 0.148, 0.3874, 0.2479], ["N", "4c", 0.1714, 0.2539, 0.0174], ["H", "4c", 0.0385, 0.2057, 0.3318], ["H", "4c", 0.1013, 0.5569, 0.7701], ["H", "4c", 0.13, 0.3324, 0.5646], ["H", "4c", 0.1422, 0.9398, 0.4114], ["H", "4c", 0.1674, 0.7179, 0.2008], ["H", "4c", 0.2483, 0.4878, 0.0736]], "relaxed_in": "r²SCAN+rVV10", "starting_structure": "a measured one from the Crystallography Open Database"}, "ground_state": {"method": "r²SCAN+rVV10", "program": "dft", "energy_above_hull_meV_per_atom": 240, "magnetic_order": "none"}, "notes_on_the_results": {"notes": ["The numbers that follow are only as calculated, and are too unsure to count as results. A small error in the forces would change the coefficients e by more than a quarter, mostly through the vibration at 15 cm⁻¹. That vibration's kinetic energy is 45% O, 36% C and 11% N.", "Piezoelectric stress coefficients, with x along a and y in the plane of a and b: e₁₄ = 0.09, e₁₆ = −0.07, e₂₁ = −0.03, e₂₂ = 0.01, e₂₃ = −0.06, e₂₅ = 0.02, e₃₄ = −0.94 and e₃₆ = 0.06 C/m². Strain coefficients, for a free crystal, as calculated but too unsure to count: d₁₄ = −2.8, d₁₆ = −26.8, d₂₁ = −2.9, d₂₂ = 11.9, d₂₃ = −11.8, d₂₅ = −3.0, d₃₄ = −81.2 and d₃₆ = −121 pC/N.", "Elastic constants, with the atoms free and no field: C₁₁ = 18.5, C₁₂ = 14.3, C₁₃ = 12.7, C₂₂ = 45.2, C₂₃ = 42.6, C₃₃ = 46.7, C₄₄ = 19.5, C₅₅ = 5.6, C₆₆ = 3.0, C₁₅ = −1.9, C₂₅ = −5.9, C₃₅ = −8.5 and C₄₆ = −5.3 GPa.", "The longitudinal e is largest in size along (x, y, z) = (−0.08, 0.58, 0.81), at −0.75 C/m². Of that, +0.14 comes from the electrons with the atoms held, and −0.89 from the atoms' shifts, to which the vibration at 15 cm⁻¹ (45% O, 36% C and 11% N, by kinetic energy) gives −0.75.", "The coupling k² of a plate's longitudinal thickness vibration is too unsure to count as a result, since a strain or a vibration is so soft that a small error in its stiffness would change it by more than a quarter. A shear thickness vibration's k² is too unsure to count as a result, since a small error in the forces would change it by more than a quarter.", "A clamped film's transverse coefficient e₃₁,f is too unsure to count as a result, since a small error in the forces would change it by more than a quarter.", "The strain coefficients d are too unsure to count one by one, since together they would change by more than a quarter with C₁₁, C₂₂, … C₆₆ each 1 GPa stiffer and the vibrations stiffer by their likely error. Most of that change comes from the vibrations, the lowest of which is at 15 cm⁻¹. So stiffened, the largest longitudinal d would be 6.6 pC/N, a plate's largest voltage coefficient g would be 214 mV m/N and the largest shear coefficient would be 17.5 pC/N. The hydrostatic coefficient is too unsure to count as a result, since a small error in the forces would change it by more than a quarter. The least principal strain coefficient for a field along the polar axis is too unsure to count as a result, since a small error in the forces would change it by more than a quarter.", "Those oversensitive figures came out as follows: the longitudinal k² 9.0%, the shear k² 31.8%, e₃₁,f 0.99 C/m², e₃₁,f²/ε 10.5 GPa, the largest longitudinal d 48.8 pC/N, a plate's largest g 698.5 mV m/N, the largest shear coefficient 127.1 pC/N, the hydrostatic coefficient 2.8 pC/N and the least principal strain coefficient −11.9 pC/N.", "The lowest vibration at Γ, at 15 cm⁻¹, is too near zero to tell whether the crystal would distort.", "The remaining notes are on the crystal's structure and ground state.", "Its volume ends 5% smaller than in the measured structure from which it began. The calculation leaves out thermal and zero-point expansion."]}, "run_times": {"this_property": ["r²SCAN+rVV10 finite-difference Γ-point phonons with their ground state (41 atoms, 24 k-points): 20 min on 16 vCPUs (Intel Xeon).", "r²SCAN DFPT permittivity and Born charges with their ground state (41 atoms, 24 k-points, further k-points of its own for the field's response): 34 s on 16 vCPUs (Intel Xeon).", "r²SCAN+rVV10 single point with Berry-phase polarisation, 9 runs (41 atoms, 48 k-points): 9 to 37 s each on 16 vCPUs (Intel Xeon), summing to 2.6 min.", "Together these used 6.1 vCPU-hours."]}}